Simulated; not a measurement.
{"material": "amorphous SiO₂/largely crystalline HfO₂ with an oxide layer of 50% Gd and 50% Zr", "family": "dipole layers between amorphous silica and largely crystalline hafnia", "design": {"dopant": "Gd", "codopant": "Zr", "share": 50}, "added_cations_1e14_per_cm2": {"Gd": 3.63, "Zr": 3.63}, "method": "Learned potentials made this structure. NEP89 quenched the two films, and PET-MAD relaxed them, and then, with every mass set to 25 u, melted the middle of the stack at 5000 K, held it at 3200 K for 4.5 ps, cooled it to 1400 K in 9 ps and then to 100 K, and relaxed it. r²SCAN in VASP at 420 eV (PAW, Γ point, dipole correction) then relaxed it for up to 12 steps, towards 0.12 eV/Å. Atoms tagged 0 stayed where the potentials put them, and those tagged 2 moved as one body. A threshold shift is the vacuum step of a blank, which is the same stack with a layer of HfO₂, less this stack's. The learned potential is poor for open 4f shells, so it melted Y in place of Gd, and only the DFT relaxation tells the two apart. There Gd is trivalent, with its 4f electrons held in the core, so their levels are left out of the gap. Our DFT code has no PAW file of Eu, Gd or Yb with 4f in the core, so VASP calculated these cells. The undoped ones are our DFT code's.", "check_against_measurements": "This method missed its check: for six elements, differences between mean shifts were 0.32 V off, where 0.25 was allowed and predicting no change gives 0.44. That supports a large change's direction, and not its size. The other quantities are unchecked. Measured with Gd alone, in other stacks: about −0.35 V from a cap of unknown dose, though +0.11 V without the gate's silicon overlayer (Caraveo-Frescas et al., Applied Physics Letters, 2012). No measured shift was compared for Zr.", "limits": "There is no silicon channel, gate metal or fixed charge, and the layer was put at the interface by hand. The potentials have no explicit long-range electrostatics. PET-MAD's energies favour large dipoles more than r²SCAN's do, so it probably exaggerates differences between layers. The slab's free faces can set its gap. The melt's height is fixed by an assumed volume for each oxide, which the added thickness mostly repeats.", "note": "This is one small glass. Its step scatters from glass to glass by 0.6 to 1.2 V, depending on the layer, so only the mean of many is a prediction. A state's shares are of its weight inside VASP's PAW spheres, and another division would give other shares.", "zero_of_the_shifts": "The blank only adds HfO₂ to HfO₂, which should shift nothing, yet its vacuum step lies 0.26 ± 0.05 V from that of the stack with no layer, for an unknown cause. So the zero of these shifts is unsure by about that much, and those from the blank were mostly more negative than the measured ones. This layer's mean shift is negative from the blank and positive from the stack with no layer, so the calculation doesn't show which way it moves a threshold.", "threshold_shift_of_all_cells_V": {"mean": -0.202, "standard_error": 0.063, "cells": 128, "mean_from_the_stack_with_no_layer": 0.063}, "r2SCAN": {"vacuum_step_hafnia_less_silica_eV": -2.744, "slab_gap_eV": 3.399, "highest_filled_state_shares": {"O": 0.91, "Si": 0.0, "Hf": 0.0, "Zr": 0.0, "Gd": 0.09}, "lowest_empty_state_shares": {"O": 0.13, "Si": 0.01, "Hf": 0.35, "Zr": 0.49, "Gd": 0.02}, "threshold_shift_V": 1.126, "largest_force_left_eV_per_angstrom": 0.411, "dopants": {"Gd": {"effective_coordination_number": 4.86, "oxygen_bond_angstrom": 2.244, "share_of_its_oxygens_on_Si": 0.47, "share_of_its_oxygens_on_Hf": 0.53}, "Zr": {"effective_coordination_number": 5.1, "oxygen_bond_angstrom": 2.07, "share_of_its_oxygens_on_Si": 0.5, "share_of_its_oxygens_on_Hf": 0.44}}, "Si_O_Si_bridges": 39, "oxygens_on_one_Si": 18, "O_O_bonds": 0}, "structure_from_the_learned_potentials": {"cell_angstrom": [10.5, 10.5, 29.0], "elements": "O O O O Si O Si O O O O O Si O O Si Si Si O Si Si O O O Si O Si O O Si O O O Si O O O O O Si Si O O Si O O O O O Si Si O O O O O O Si Si O Si O O O Si Si O O Si O O Si O O Hf Hf O O O O O O O O O Hf Hf O Hf O Hf Hf Hf Hf O O Hf O Hf O O O O O O O O Hf Hf O Hf Hf Hf O O O Hf O O O O O O Hf O Hf O O O O O O Hf Hf O O O Hf O O O O Hf Hf Zr O Zr Gd O Zr O O Gd O O O O Gd O Zr O Gd O O O O", "tags": "1011000011011110101110010000111011011111000100010111010000001110010100101121121211222112121112222122121112122222112222212112111112122121111222121111111111111111111111", "positions_angstrom": [[2.616, 9.841, 11.798], [8.443, 6.073, 7.664], [9.732, 3.662, 14.174], [4.58, 8.533, 13.163], [9.724, 2.888, 8.146], [2.887, 0.908, 7.85], [4.263, 3.494, 6.818], [10.034, 6.24, 5.654], [0.804, 9.192, 9.954], [10.335, 0.151, 18.111], [4.219, 4.968, 6.151], [8.868, 6.438, 10.257], [3.678, 1.735, 9.031], [3.083, 7.888, 10.185], [4.143, 5.234, 13.3], [7.697, 0.242, 5.675], [0.988, 0.236, 16.875], [8.454, 5.959, 6.031], [6.768, 1.847, 10.652], [3.985, 10.03, 12.591], [8.217, 3.733, 13.472], [3.634, 6.554, 8.013], [2.22, 6.694, 5.848], [7.689, 5.355, 16.288], [1.938, 1.7, 6.764], [7.77, 4.581, 5.441], [6.352, 8.117, 5.935], [4.83, 7.526, 5.791], [7.613, 4.293, 9.742], [5.952, 0.494, 10.308], [1.264, 2.813, 12.414], [3.028, 2.708, 6.062], [8.922, 8.811, 8.784], [8.785, 5.369, 9.09], [8.655, 2.882, 6.958], [9.09, 2.108, 9.454], [6.328, 9.891, 14.689], [3.781, 0.405, 13.923], [3.215, 2.001, 10.52], [8.012, 2.838, 10.444], [7.491, 9.409, 8.318], [9.236, 10.458, 5.232], [0.541, 7.594, 7.749], [1.924, 8.636, 10.973], [6.641, 9.567, 5.203], [3.904, 3.24, 8.41], [10.012, 4.357, 8.78], [6.863, 9.775, 9.771], [6.643, 8.289, 7.518], [3.788, 6.496, 9.649], [0.7, 3.839, 13.444], [5.958, 7.257, 14.905], [7.672, 0.173, 7.31], [1.128, 7.784, 12.104], [0.144, 10.117, 7.517], [0.609, 8.67, 5.348], [5.844, 3.1, 6.647], [0.024, 8.908, 8.597], [0.727, 7.261, 6.149], [7.322, 1.73, 5.123], [0.854, 6.777, 13.29], [5.218, 0.03, 11.673], [2.928, 5.293, 10.251], [1.306, 0.767, 5.592], [0.179, 10.134, 5.886], [6.085, 8.545, 13.848], [0.671, 2.4, 7.565], [0.831, 5.295, 12.678], [3.73, 6.478, 6.415], [7.495, 7.1, 5.389], [5.018, 0.822, 9.059], [7.357, 3.101, 6.03], [4.982, 5.369, 20.208], [2.122, 1.902, 19.845], [7.352, 7.11, 23.449], [1.08, 3.688, 19.769], [7.991, 7.037, 18.405], [8.499, 1.861, 23.876], [7.326, 8.007, 12.988], [8.826, 3.612, 22.064], [7.462, 8.848, 19.989], [10.164, 8.978, 20.209], [3.249, 5.357, 23.874], [0.852, 3.608, 21.871], [0.813, 8.86, 23.829], [1.135, 0.101, 19.833], [8.846, 1.766, 18.671], [8.501, 8.859, 23.877], [6.315, 3.54, 19.797], [6.1, 3.613, 21.864], [3.787, 8.737, 18.311], [4.722, 0.054, 15.626], [1.17, 7.099, 19.709], [7.352, 3.61, 23.45], [3.255, 8.864, 23.873], [6.059, 8.862, 23.818], [4.691, 8.863, 22.343], [10.147, 1.772, 20.236], [9.943, 8.861, 22.354], [3.254, 1.861, 23.873], [7.817, 5.334, 13.305], [3.571, 3.61, 22.056], [7.628, 3.304, 17.956], [10.417, 5.488, 16.715], [3.894, 8.869, 16.276], [3.575, 7.111, 22.064], [2.316, 3.795, 17.896], [4.691, 1.862, 22.343], [7.355, 0.109, 23.45], [0.81, 1.862, 23.831], [9.942, 1.862, 22.356], [2.104, 3.609, 23.453], [6.276, 0.027, 19.738], [7.467, 1.816, 20.076], [8.824, 7.114, 22.058], [6.054, 5.361, 23.821], [2.104, 7.11, 23.454], [6.101, 7.109, 21.862], [0.854, 7.113, 21.87], [5.034, 3.744, 18.26], [3.574, 0.113, 22.057], [2.308, 5.339, 19.907], [5.002, 10.459, 18.115], [2.109, 0.11, 23.455], [1.717, 4.035, 14.723], [6.444, 7.024, 19.793], [7.506, 5.154, 19.804], [2.269, 8.898, 19.811], [4.97, 1.81, 20.18], [0.807, 5.365, 23.822], [2.505, 7.036, 17.991], [8.497, 5.363, 23.873], [4.688, 5.36, 22.345], [3.805, 5.443, 18.405], [6.058, 1.863, 23.817], [5.081, 7.102, 18.301], [10.247, 5.427, 19.978], [8.757, 5.152, 18.091], [4.949, 8.869, 20.178], [8.827, 0.11, 22.064], [0.853, 0.11, 21.874], [6.102, 0.11, 21.864], [8.885, 8.829, 18.498], [9.938, 5.364, 22.349], [3.966, 6.438, 14.709], [0.081, 7.705, 18.135], [0.923, 3.709, 16.458], [6.01, 3.706, 16.129], [7.126, 3.05, 14.402], [0.403, 7.536, 16.122], [10.007, 7.025, 14.181], [4.278, 5.281, 16.285], [7.069, 6.436, 11.358], [0.8, 1.693, 16.263], [2.316, 0.122, 17.848], [8.922, 8.082, 16.224], [4.686, 1.928, 16.268], [3.763, 1.894, 18.324], [1.921, 6.98, 14.562], [8.025, 6.75, 14.891], [5.318, 6.492, 10.2], [3.044, 3.8, 11.657], [8.48, 3.185, 11.959], [0.904, 9.476, 15.926], [10.155, 3.403, 18.234], [7.796, 0.091, 18.182]]}, "structure_after_r2SCAN": {"cell_angstrom": [10.5, 10.5, 29.0], "elements": "O O O O Si O Si O O O O O Si O O Si Si Si O Si Si O O O Si O Si O O Si O O O Si O O O O O Si Si O O Si O O O O O Si Si O O O O O O Si Si O Si O O O Si Si O O Si O O Si O O Hf Hf O O O O O O O O O Hf Hf O Hf O Hf Hf Hf Hf O O Hf O Hf O O O O O O O O Hf Hf O Hf Hf Hf O O O Hf O O O O O O Hf O Hf O O O O O O Hf Hf O O O Hf O O O O Hf Hf Zr O Zr Gd O Zr O O Gd O O O O Gd O Zr O Gd O O O O", "tags": "1011000011011110101110010000111011011111000100010111010000001110010100101121121211222112121112222122121112122222112222212112111112122121111222121111111111111111111111", "positions_angstrom": [[2.582, 9.834, 11.759], [8.443, 6.073, 7.664], [9.704, 3.6, 14.15], [4.544, 8.539, 13.095], [9.724, 2.888, 8.146], [2.887, 0.908, 7.85], [4.263, 3.494, 6.818], [10.034, 6.24, 5.654], [0.808, 9.252, 9.928], [9.981, 0.179, 17.844], [4.219, 4.968, 6.151], [8.912, 6.458, 10.245], [3.711, 1.719, 9.001], [3.053, 7.87, 10.175], [4.293, 5.129, 13.393], [7.697, 0.242, 5.675], [0.685, 0.213, 16.662], [8.454, 5.959, 6.031], [6.73, 1.89, 10.632], [3.957, 10.045, 12.517], [8.173, 3.674, 13.434], [3.634, 6.554, 8.013], [2.22, 6.694, 5.848], [7.387, 5.326, 16.174], [1.938, 1.7, 6.764], [7.77, 4.581, 5.441], [6.352, 8.117, 5.935], [4.83, 7.526, 5.791], [7.626, 4.318, 9.755], [5.957, 0.512, 10.275], [1.268, 2.853, 12.329], [3.028, 2.708, 6.062], [8.921, 8.806, 8.786], [8.808, 5.385, 9.081], [8.655, 2.882, 6.958], [9.082, 2.106, 9.447], [6.227, 9.891, 14.7], [3.727, 0.41, 13.845], [3.302, 1.928, 10.52], [8.008, 2.842, 10.422], [7.491, 9.409, 8.318], [9.236, 10.458, 5.232], [0.541, 7.594, 7.749], [1.892, 8.638, 10.933], [6.641, 9.567, 5.203], [3.904, 3.24, 8.41], [10.012, 4.357, 8.78], [6.882, 9.788, 9.78], [6.643, 8.289, 7.518], [3.771, 6.489, 9.637], [0.642, 3.874, 13.322], [5.85, 7.274, 14.877], [7.672, 0.173, 7.31], [1.029, 7.801, 12.022], [0.144, 10.117, 7.517], [0.609, 8.67, 5.348], [5.844, 3.1, 6.647], [0.024, 8.908, 8.597], [0.727, 7.261, 6.149], [7.322, 1.73, 5.123], [0.698, 6.811, 13.199], [5.21, 0.031, 11.63], [2.941, 5.28, 10.285], [1.306, 0.767, 5.592], [0.179, 10.134, 5.886], [6.024, 8.556, 13.832], [0.671, 2.4, 7.565], [0.595, 5.331, 12.588], [3.73, 6.478, 6.415], [7.495, 7.1, 5.389], [5.056, 0.812, 8.993], [7.357, 3.101, 6.03], [4.596, 5.353, 19.99], [1.68, 1.894, 19.594], [6.942, 7.115, 23.199], [0.7, 3.686, 19.521], [7.672, 7.005, 18.247], [8.09, 1.865, 23.627], [7.282, 7.997, 13.007], [8.416, 3.617, 21.814], [7.041, 8.84, 19.71], [9.736, 9.039, 19.985], [2.84, 5.362, 23.624], [0.442, 3.612, 21.621], [0.403, 8.865, 23.58], [0.727, 0.065, 19.604], [8.454, 1.754, 18.452], [8.091, 8.863, 23.627], [5.924, 3.519, 19.557], [5.691, 3.617, 21.614], [3.412, 8.744, 18.128], [4.579, 0.011, 15.573], [0.815, 7.088, 19.521], [6.942, 3.615, 23.2], [2.846, 8.869, 23.623], [5.65, 8.867, 23.568], [4.282, 8.867, 22.094], [9.729, 1.758, 20.009], [9.534, 8.866, 22.105], [2.845, 1.866, 23.623], [7.771, 5.272, 13.28], [3.161, 3.615, 21.806], [7.254, 3.296, 17.796], [10.059, 5.518, 16.543], [3.658, 8.812, 16.09], [3.166, 7.116, 21.814], [1.931, 3.854, 17.695], [4.281, 1.867, 22.094], [6.945, 0.114, 23.2], [0.401, 1.867, 23.582], [9.533, 1.866, 22.106], [1.695, 3.614, 23.204], [5.904, 0.024, 19.506], [7.063, 1.794, 19.853], [8.414, 7.118, 21.809], [5.645, 5.366, 23.571], [1.695, 7.115, 23.205], [5.692, 7.114, 21.612], [0.444, 7.118, 21.62], [4.657, 3.768, 18.026], [3.165, 0.118, 21.807], [1.922, 5.355, 19.693], [4.652, 10.445, 17.868], [1.7, 0.115, 23.206], [1.616, 4.118, 14.635], [6.097, 7.001, 19.575], [7.109, 5.139, 19.609], [1.873, 8.859, 19.646], [4.563, 1.823, 19.933], [0.398, 5.37, 23.572], [2.115, 7.058, 17.719], [8.088, 5.368, 23.624], [4.279, 5.365, 22.096], [3.442, 5.446, 18.196], [5.649, 1.868, 23.567], [4.696, 7.121, 18.152], [9.859, 5.409, 19.759], [8.398, 5.114, 17.94], [4.527, 8.935, 19.964], [8.418, 0.115, 21.814], [0.444, 0.114, 21.625], [5.693, 0.115, 21.614], [8.513, 8.812, 18.22], [9.529, 5.369, 22.1], [3.844, 6.532, 14.603], [-0.244, 7.75, 17.991], [0.544, 3.723, 16.206], [5.665, 3.739, 15.812], [7.082, 2.938, 14.322], [0.291, 7.509, 16.041], [9.877, 7.098, 14.11], [3.987, 5.388, 16.176], [7.078, 6.449, 11.313], [0.696, 1.698, 16.088], [1.966, 0.004, 17.699], [8.692, 8.104, 16.131], [4.445, 1.921, 16.072], [3.342, 1.926, 18.051], [1.791, 6.966, 14.442], [7.911, 6.73, 14.835], [5.301, 6.492, 10.183], [3.149, 3.737, 11.648], [8.51, 3.143, 11.937], [0.619, 9.459, 15.705], [9.786, 3.374, 17.998], [7.422, 0.091, 17.959]]}, "run_times": ["melt and quench of 2 cells with the learned potential PET-MAD, 64 runs (166 atoms): 2,068 to 4,930 s each on 4 vCPUs (AMD EPYC, Intel Xeon).", "r²SCAN relaxation in VASP, 128 runs (166 atoms): 1,004 to 11,550 s each on 16 vCPUs (AMD EPYC, Intel Xeon).", "HSE06 single point in VASP, 4 runs (166 atoms): 1,607 to 2,056 s each on 16 vCPUs (AMD EPYC, Intel Xeon)."]}